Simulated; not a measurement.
{"formula": "ScTaCo2Bi2", "space_group": "Pmn2_1", "property": "Bader charges", "method": {"name": "r²SCAN, with Bader's analysis of the density", "program": "our DFT code", "known_error": "In our tests on over 100 crystals, our DFT code's and VASP's mean charges of an element differed by 0.01 e in the median, and by about 0.3 e at most, in perchlorates, where our DFT code's match a calculation with all the electrons."}, "notes": ["Sites are numbered by element in the order of the structure's list, and are given only where an element's atoms differ by 0.05 e or more.", "A Bader charge is not an oxidation state: in a salt it's usually smaller, and in an alloy it also counts how the atoms share the space.", "Our own script averages the atoms' charges, and gives any maximum of the density on a bond between two like atoms of a non-metal or metalloid to those atoms.", "The values leave out spin–orbit coupling.", "The remaining notes are on the crystal's structure and ground state.", "r²SCAN puts the magnetic metals Cr, Fe and Co too low in energy beside many of their compounds, so one that has been made can seem unstable, most of all where that element is among its competing phases."], "caution": "The crystal's structure or ground state is in some doubt; see the notes after the results.", "structure": {"cell": {"a": 4.31, "b": 8.635, "c": 6.106}, "sites": [["Sc", "2a", 0, 0.1238, 0], ["Ta", "2a", 0, 0.6238, 0.0264], ["Co", "2a", 0, 0.3881, 0.2828], ["Co", "2a", 0, 0.8576, 0.2454], ["Bi", "2a", 0, 0.1224, 0.5001], ["Bi", "2a", 0, 0.6295, 0.5294]], "relaxed_in": "r²SCAN", "starting_structure": "a calculated one from the Open Quantum Materials Database"}, "values": {"mean_charges_e": {"Sc": 1.48, "Ta": 1.16, "Co": -0.86, "Bi": -0.46}, "charges_of_unlike_sites_e": {"Co1": -0.82, "Co2": -0.9, "Bi1": -0.54, "Bi2": -0.38}, "mean_basin_volumes_Å3": {"Sc": 11.6, "Ta": 16.6, "Co": 16.0, "Bi": 26.7}}, "ground_state": {"method": "r²SCAN", "program": "our DFT code", "energy_above_hull_meV_per_atom": 130, "magnetic_order": "none"}, "notes_on_the_results": {"notes": ["The remaining notes are on the crystal's structure and ground state.", "Spin–orbit coupling narrows the gap in r²SCAN little, if at all. In our tests on such compounds of Pb, Bi or Po, that gap was typically 20 to 30% narrower than HSE06's, which may itself be too wide."]}, "run_times": {"this_property": ["Our DFT code, r²SCAN single point with Bader charges (12 atoms, 180 k-points): 1.8 min on 4 vCPUs (AMD EPYC)."]}}